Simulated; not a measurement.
{"formula": "LiGaThCl6", "space_group": "P-31c", "property": "orbital make-up of the electronic states", "method": {"name": "r²SCAN+rVV10, with Löwdin's projections of the states", "program": "our DFT code", "known_error": "In our tests on 61 crystals, our DFT code and VASP agreed within 0.05 eV on a centre and 1 point on a share nine times in ten, but another choice of orbitals often changes a share by 10 to 60% of itself, and typically moves a centre by 0.1 eV, or by 0.3 for an early metal's d and 0.7 for a metal's p."}, "notes": ["Our DFT code projects the states on free atoms' orbitals, made orthogonal by Löwdin's method, and our own script averages over energy, so counts and shares are approximate.", "A shell's centre is the mean energy of the middle 80% of its filled states, over all its element's atoms, and its marks are the means around their 10% and 90% points. Its count includes its share of the bonds, so a formally empty shell has one too.", "Energies are from the valence-band top, and states are counted down to −12 eV, or −17 for Ga 4s, Ga 4p, Th 6d and Cl 3p. A shell may have gaps between its marks, so its centre is a mean and needn't be a level. Weight in a distant band can pull a mark far out, and the centre too.", "The shares of the highest filled and the lowest empty state are means over any states that are degenerate with them. Those within 0.3 eV can differ, since a flatter band nearby can outweigh that state.", "In reality the 5f states of Th are much changed by spin–orbit coupling and by correlation, which are left out, so their figures are only a rough guide.", "The rest of the states lies in shells that aren't named, such as most elements' outer s, or in no orbital, as between the atoms. Most metals' empty p shells aren't projected on, so their neighbours' counts and shares take in part of that weight.", "The d shell of Th is wide enough to take in part of the neighbours' states, so its weight in the filled states can be too high.", "The f shell of Th is empty in the free atom, so its count is mixed in from other states, and its weight in the filled states depends much on the projection.", "r²SCAN puts the empty f levels of Th too low, so their share of the lowest empty states can be too high.", "These states are calculated without spin–orbit coupling, which would split Th 5f and Th 6d.", "The remaining notes are on the crystal's structure and ground state.", "The gap of a halide in r²SCAN+rVV10 is typically 25 to 35% too narrow, by our tests.", "With spin–orbit coupling a gap in r²SCAN+rVV10 is usually too narrow, so it needn't be nearer the real one than the gap without."], "values": {"filled_shells": {"Ga 4s": {"electrons_per_atom": 2.0, "centre_eV": -2.44, "lower_mark_eV": -4.8, "upper_mark_eV": -0.3}, "Ga 4p": {"electrons_per_atom": 0.8, "centre_eV": null, "lower_mark_eV": null, "upper_mark_eV": -2.2}, "Th 6d": {"electrons_per_atom": 2.0, "centre_eV": null, "lower_mark_eV": null, "upper_mark_eV": -2.2}, "Th 5f": {"electrons_per_atom": 0.6, "centre_eV": -2.24, "lower_mark_eV": -3.1, "upper_mark_eV": -1.4}, "Cl 3p": {"electrons_per_atom": 5.4, "centre_eV": -2.58, "lower_mark_eV": -3.8, "upper_mark_eV": -1.8}}, "shares_within_0.3_eV_of_the_valence_band_top_percent": {"Cl 3p": 47, "Ga 4s": 46, "Th 5f": 2, "Th 6d": 2, "the rest": 3}, "shares_within_0.3_eV_of_the_conduction_band_bottom_percent": {"Th 5f": 91, "Ga 4p": 3, "Cl 3p": 2, "Th 6d": 2, "the rest": 2}, "shares_of_the_highest_filled_state_percent": {"Cl 3p": 51, "Ga 4s": 44, "Th 5f": 3, "the rest": 2}, "shares_of_the_lowest_empty_state_percent": {"Th 5f": 94, "Ga 4p": 4, "the rest": 1}}, "structure": {"cell": {"a": 6.768, "c": 12.692}, "sites": [["Li", "2c", "1/3", "2/3", 0.25], ["Ga", "2b", 0, 0, 0], ["Th", "2d", "2/3", "1/3", 0.25], ["Cl", "12i", 0.0132, 0.3681, 0.132]], "relaxed_in": "r²SCAN+rVV10", "starting_structure": "a calculated one from the Alexandria database"}, "ground_state": {"method": "r²SCAN+rVV10", "program": "our DFT code", "energy_above_hull_meV_per_atom": 96, "magnetic_order": "none"}, "notes_on_the_results": {"notes": ["Part of Ga 4p lies far down, among the s bands, which pull its lower mark down to −14.6 eV, and can pull its centre too, which comes out at −4.96 eV, so neither is given as a value.", "Part of Th 6d lies far down, among the s bands, which pull its lower mark down to −14.9 eV, and can pull its centre too, which comes out at −5.06 eV, so neither is given as a value."]}, "run_times": {"this_property": ["Our DFT code, r²SCAN+rVV10 single point with density of states (18 atoms, 75 k-points, 500-point k-mesh for the density of states): 14 s on 16 vCPUs (AMD EPYC)."]}}